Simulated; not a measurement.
{"material": "amorphous InGaZnO₄", "defect": "Ga in place of Zn", "method": "These results are calculated by density functional theory, in the hybrid HSE06 unless a key names another functional. The film is modelled by 6 periodic cells, with no surface, which were chosen from 8 for a low energy and a wide gap. First the learned potential PET-MAD-S 1.6 quenched them from the melt at about 60 K/ps, with springs to keep hot anions from pairing. r²SCAN then aged each by keeping whichever of over 100 local disturbances lowered it, and r²SCAN+rVV10 relaxed it to zero stress. Plain r²SCAN then relaxed its atoms once more. Each site is a random Zn atom of a cell. The film only relaxes about the defect, and isn't melted or annealed with it, so an impurity that was there during growth may be bonded otherwise. Our plane-wave PAW DFT code relaxed each charge at fixed volume and spin, first in r²SCAN (500 eV) from distorted starts and from the neighbouring charges' structures, and then in HSE06 (450 eV) from the best of those, at the k-point (¼, ¼, ¼), with Γ too for the band edges. Spin–orbit coupling and zero-point motion are left out. Charged cells have Kumagai and Oba's correction, and vertical levels that of Gake et al., both in our own code, with the film's dielectric constants from perturbation theory in r²SCAN, at Γ in one to three of its cells.", "known_error": "In our tests, mostly on vacancies, H and main-group guests in oxides and nitrides, a site's thermodynamic level in HSE06 moved by 0.05 eV in VASP at the same structures (root mean square), by 0.2 in a cell four times as large, and by 0.2 with 60% more starts, which moved a mean of six sites by 0.1. Most hardly moved, and a few by 1 eV or more. Those starts moved HSE06's vertical levels by 0.4 eV, and formation energies in both HSE06 and r²SCAN by 0.2, apart from two sites in Si₃N₄. Where we compared them, HSE06's gaps of such cells lay from about 1.5 eV under measured ones (SiO₂ and AlN) to about 1 over (Nb₂O₅), so whether a level near an edge is in a real film's gap isn't settled.", "check_against_measurements": "In HSE06, eleven vertical levels in amorphous oxides were 0.9 eV from measured absorption, photoemission and detrapping energies (root mean square), which misses our bar of 0.6, though an absorption also has the attraction that these leave out. The error in a change was 1.2 eV, against 2.1 for predicting none. HSE06's thermodynamic levels in two silicate glasses failed against redox potentials in melts: under 80% of pairs were in order, and changes were worse than predicting none. A melt compensates each charge and these cells don't, and the errors follow the defect's charge, by about 1 eV for each unit.", "definitions": "A level is the Fermi level at which two relaxed charges are equal in energy, whatever barrier lies between them. A vertical level keeps the atoms of its first charge, and has no attraction between electron and hole. Each method's edges are its own highest filled and lowest empty levels of the same cell with nothing added. They can be tail states, and they and the film's own traps can lie on the miscoordinated atoms that a fast quench leaves. U is the level at which a charge gains an electron less that at which it loses one. It is given only at sites where every carrier is on or beside the defect, and the spin on the Ga changes in both steps with no bond between anions made or broken, so its mean needn't be the difference of the mean levels. A carrier counts as spread if under about half of it lies in a sphere of 15 atoms' volume. So small a cell can't hold a shallow, hydrogen-like state. A state with no unpaired electron is spin-restricted. Each method has its own state of each charge, which is the lowest that it found, except that one with a spread carrier has to be 0.7 eV lower to count, and one with a carrier trapped elsewhere 0.5 eV. Charges that weren't tried can be lower, as the film itself can trap further carriers. A bond is any contact within 0.45 Å of the covalent radii's sum that no third atom bridges at over 80°. Formation energies have the Fermi level at the method's own valence edge, and exchange atoms with α-Ga and hcp Zn. They leave out what the glass itself gained, where undoing the defect shows a gain. If the Ga held all the change, its formal valence would be the charge plus 2. An atom's spin or share is that in its Voronoi cell.", "charges_tried": ["+1", "0", "−1"], "site": "6 of 6", "place_angstrom": [8.26, 5.74, 8.96], "bonds_of_the_Zn_that_was_there_in_r2scan": "O at 1.92, O at 1.96, O at 2.02, O at 2.07 Å", "the_host_cells_atoms_by_number_of_bonds_in_r2scan": {"Ga": {"4": 10, "5": 4, "6": 1}, "In": {"5": 8, "6": 7}, "O": {"3": 29, "4": 31}, "Zn": {"3": 1, "4": 10, "5": 4}}, "structure_before_relaxing_made_from_the_r2scan_host": {"lattice_angstrom": [[10.852, 0.009, 0.116], [0.005, 11.096, 0.023], [0.115, 0.02, 10.898]], "positions_angstrom": {"Ga1": [1.98, 8.16, 0.97], "Ga2": [5.51, 4.21, 3.62], "Ga3": [10.78, 1.68, 2.45], "Ga4": [3.16, 4.22, 8.77], "Ga5": [2.85, 0.72, 4.8], "Ga6": [7.01, 8.14, 6.9], "Ga7": [9.15, 3.21, 10.74], "Ga8": [-0.01, 5.17, 2.72], "Ga9": [3.76, 7.09, 9.47], "Ga10": [5.55, 5.18, 7.57], "Ga11": [4.86, 7.73, 2.02], "Ga12": [4.9, 6.99, 5.09], "Ga13": [1.64, 10.48, 9.37], "Ga14": [3.97, 1.52, 7.95], "Ga15": [0.06, 2.41, 5.04], "In16": [0.74, 5.44, 10.12], "In17": [9.33, 0.13, 10.84], "In18": [3.83, 9.48, 6.91], "In19": [6.89, 8.58, 10.39], "In20": [1.81, 6.89, 6.87], "In21": [9.7, 8.4, 8.48], "In22": [9.42, 7.43, 0.89], "In23": [0.25, 2.29, 8.01], "In24": [10.63, 9.72, 3.07], "In25": [7.03, 9.74, 2.78], "In26": [8.84, 0.07, 5.67], "In27": [7.78, 1.88, 2.81], "In28": [2.65, 11.22, 1.82], "In29": [6.36, 1.34, 10.68], "In30": [6.59, 5.05, 0.94], "O31": [7.24, 0.03, 4.24], "O32": [2.4, 2.44, 8.46], "O33": [6.36, 2.83, 1.26], "O34": [9.89, 6.07, 4.13], "O35": [5.69, 9.21, 1.35], "O36": [6.45, 10.56, 9.72], "O37": [4.61, 5.48, 9.2], "O38": [4.25, 0.77, 0.54], "O39": [7.52, 0.29, 1.38], "O40": [4.84, 8.38, 10.06], "O41": [3.23, 7.75, 5.34], "O42": [2.32, 6.85, 10.66], "O43": [8.4, 1.73, 9.76], "O44": [2.53, 4.11, 10.57], "O45": [-0.14, 0.96, 6.41], "O46": [4.26, 1.05, 6.19], "O47": [8.71, 8.5, 2.8], "O48": [10.74, 3.49, 9.83], "O49": [7.59, 7.55, 8.59], "O50": [2.96, 8.03, 8.11], "O51": [9.97, 6.67, 9.68], "O52": [7.92, 4.44, 10.33], "O53": [2.38, 10.36, 5.8], "O54": [7.41, 1.24, 6.77], "O55": [4.79, 6.08, 1.21], "O56": [9.07, 9.21, 10.45], "O57": [1.63, 5.49, 5.31], "O58": [1.62, 2.02, 1.53], "O59": [10.26, 9.62, 5.09], "O60": [10.41, 0.04, 1.59], "O61": [4.02, 0.57, 3.37], "O62": [1.85, 5.41, 2.53], "O63": [0.33, 8.14, 1.71], "O64": [2.05, 2.44, 4.96], "O65": [2.31, 9.88, 11.06], "O66": [9.35, 2.55, 1.52], "O67": [4.03, 3.65, 2.54], "O68": [5.84, 9.59, 6.77], "O69": [3.09, 8.12, 2.42], "O70": [3.36, 10.88, 8.65], "O71": [6.24, 2.58, 4.07], "O72": [5.53, 6.85, 6.8], "O73": [7.85, 7.39, 5.49], "O74": [10.42, 3.55, 6.54], "O75": [10.58, 7.14, 6.85], "O76": [5.79, 7.75, 3.66], "O77": [4.19, 3.95, 7.16], "O78": [1.3, 11.23, 3.43], "O79": [8.48, 9.68, 7.24], "O80": [10.24, 5.44, 1.14], "O81": [9.61, 1.44, 4.08], "O82": [7.25, 4.56, 7.67], "O83": [7.41, 6.98, 0.69], "O84": [0.5, 0.83, 9.68], "O85": [4.46, 5.23, 4.71], "O86": [0.61, 9.52, 8.22], "O87": [7.01, 5.08, 3.0], "O88": [1.76, 5.32, 8.25], "O89": [5.48, 2.07, 8.86], "O90": [0.21, 3.41, 3.37], "Zn91": [6.93, 10.81, 7.91], "Zn92": [4.45, 10.25, 10.31], "Zn93": [3.23, 5.01, 1.14], "Zn94": [7.74, 6.73, 3.68], "Zn95": [10.51, 5.32, 5.87], "Zn96": [1.59, 2.38, 10.54], "Zn97": [7.19, 2.69, 8.01], "Zn98": [9.67, 7.8, 5.23], "Zn99": [2.2, 3.36, 3.05], "Zn100": [2.99, 4.13, 5.66], "Zn101": [5.96, 1.13, 5.34], "Zn102": [0.63, 10.22, 6.4], "Zn103": [4.82, 1.91, 2.2], "Zn104": [2.43, 6.71, 3.83], "Ga105": [8.26, 5.74, 8.96]}}, "gap_in_hse06_ev": 2.77, "gap_in_r2scan_ev": 1.54, "levels": [{"charges": "+1/0", "above_valence_edge_in_hse06_ev": null, "below_conduction_edge_in_hse06_ev": null, "notes_on_hse06": ["Here there is no value, as a carrier is spread over the cell at charge 0."]}, {"charges": "0/−1", "above_valence_edge_in_hse06_ev": null, "below_conduction_edge_in_hse06_ev": null, "notes_on_hse06": ["Here there is no value, as a carrier is spread over the cell at charge 0 and −1."]}], "states_in_hse06": [{"charge": "+1", "unpaired_electrons": 0, "lowest_of_the_charges_tried_at_fermi_levels": "throughout the gap", "formation_energy_in_r2scan_ev": -2.33, "correction_included_in_hse06_ev": 0.16, "bonds_of_the_added_Ga": "O at 1.87, O at 1.91, O at 1.91, O at 2.00, O at 2.08 Å", "unpaired_electrons_tried_in_either_method": [0], "starts": {"HSE06": 1, "r²SCAN": 6}, "largest_force_ev_per_angstrom": 0.04, "relaxed_positions_of_atoms_that_moved_over_0.15_angstrom": {"O35": [5.84, 9.06, 1.35], "O47": [8.62, 8.37, 2.72], "O51": [9.88, 6.56, 9.55], "O82": [7.24, 4.72, 7.91], "O83": [7.47, 6.74, 0.19], "Ga105": [8.12, 5.86, 9.29]}}, {"charge": "0", "unpaired_electrons": 1, "carriers": "some spread over the cell", "bonds_of_the_added_Ga": "O at 1.86, O at 1.91, O at 1.91, O at 2.00, O at 2.08 Å", "atoms_with_most_spin": [{"atom": "In17", "spin": 0.03, "from_the_added_atom_angstrom": 5.7, "bonds": "O at 2.03, O at 2.08, O at 2.13, O at 2.24, O at 2.39 Å"}], "unpaired_electrons_tried_in_either_method": [1], "starts": {"HSE06": 2, "r²SCAN": 10}, "largest_force_ev_per_angstrom": 0.028, "relaxed_positions_of_atoms_that_moved_over_0.15_angstrom": {"O35": [5.83, 9.07, 1.35], "O47": [8.61, 8.35, 2.72], "O51": [9.88, 6.55, 9.55], "O82": [7.26, 4.71, 7.9], "O83": [7.47, 6.74, 0.19], "Ga105": [8.13, 5.85, 9.29]}}, {"charge": "−1", "unpaired_electrons": 0, "carriers": "some spread over the cell", "bonds_of_the_added_Ga": "O at 1.87, O at 1.90, O at 1.91, O at 1.99, O at 2.08 Å", "other_minima": [{"uncorrected_energy_over_this_in_hse06_ev": 0.65, "unpaired_electrons": 2}], "unpaired_electrons_tried_in_either_method": [0, 2], "starts": {"HSE06": 2, "r²SCAN": 19}, "largest_force_ev_per_angstrom": 0.035, "relaxed_positions_of_atoms_that_moved_over_0.15_angstrom": {"O35": [5.83, 9.07, 1.36], "O47": [8.6, 8.33, 2.72], "O51": [9.88, 6.53, 9.54], "O82": [7.26, 4.71, 7.9], "O83": [7.46, 6.73, 0.18], "Ga105": [8.12, 5.85, 9.28]}}]}